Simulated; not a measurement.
{"formula": "V6PtAl", "space_group": "Pm-3", "property": "magnetic moments under pressure", "method": {"name": "r²SCAN, from cells of slightly less and more volume with the shape and atoms relaxed, at 0 K", "program": "dft", "known_error": "In our tests of r²SCAN on three strongly magnetic metals, the net moment's fall with pressure was within 12% of the measured one in two of them, but three times too small in YFe₂, and in 29 crystals whose d ln m/d ln V was 1 or more, another meta-GGA found no magnetic order in half, and typically differed by a factor of two in the rest."}, "notes": ["The values leave out spin–orbit coupling."], "caution": "The crystal's structure or ground state is in some doubt; see the notes after the results.", "values": {"log_moment_slope_with_log_volume": null, "hydrostatic_bulk_modulus_GPa": 178}, "structure": {"cell": {"a": 4.777}, "sites": [["V", "6f", 0.2487, 0, 0.5], ["Pt", "1a", 0, 0, 0], ["Al", "1b", 0.5, 0.5, 0.5]], "relaxed_in": "r²SCAN", "starting_structure": "a calculated one from the Open Quantum Materials Database"}, "ground_state": {"method": "r²SCAN", "program": "dft", "energy_above_hull_meV_per_atom": 37, "magnetic_order": "antiferromagnetic", "kind_of_order_is_decided_in_this_method": false}, "notes_on_the_results": {"notes": ["With 2% less and more volume (steps of 0.02 in ln V), and the shape and atoms relaxed, in the same magnetic order, the pressure changes by +4.01 and −3.11 GPa, which is a bulk modulus of 178 GPa.", "The moments are lost when squeezed, so no slope is given. From the squeezed cell to the stretched one, the integral of the spin density's size is 0.000, 0.224 and 0.450 μB per atom.", "The remaining notes are on the crystal's structure and ground state.", "The magnetic order is undecided, since the lowest states are too close to rank with confidence. DFT often gives a metal weak moments that the real one lacks, so this one's may not be real.", "Spin–orbit coupling takes the ground state's largest spin moment from 0.21 to 0.10 μB."]}, "run_times": {"this_property": ["r²SCAN relaxation in a fixed cell, 9 runs (8 atoms, 864 k-points, spin-polarised): from 25 s (1 step) to 76 s (3 steps) on 16 vCPUs (AMD EPYC), summing to 7.7 min."]}}